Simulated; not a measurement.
{"formula": "Mg2Ir2PdZn5", "space_group": "P4/mbm", "property": "plasma frequency and Fermi velocity", "method": {"name": "r²SCAN", "program": "The DFT code and BoltzTraP2 26.3.1", "known_error": "In our tests on 28 metals, its plasma frequencies missed the measured ones by 13% in the median and were mostly too high, most of all in the magnets Fe and FeSn, at 1.7 and 2.6 times the measured."}, "notes": ["BoltzTraP2 interpolated the bands from 1152 irreducible k-points. The sums over the Fermi surface are at 300 K, without spin–orbit coupling. The plasma frequency is Drude's, unscreened. All electrons are taken to have one mean free path λ, which isn't calculated. Correlations that make electrons heavier are left out."], "structure": {"cell": {"a": 8.951, "c": 3.906}, "sites": [["Mg", "4g", 0.1698, 0.6698, 0], ["Ir", "4g", 0.3739, 0.8739, 0], ["Pd", "2a", 0, 0, 0], ["Zn", "2c", 0, 0.5, 0.5], ["Zn", "8j", 0.0712, 0.1971, 0.5]], "relaxed_in": "r²SCAN", "starting_structure": "a calculated one from the Alexandria database"}, "values": {"plasma_frequency_eV": 4.02, "rms_fermi_velocity_1e5_m_per_s": 4.93, "resistivity_times_mean_free_path_1e-16_ohm_m2": 16.6, "lowest_plasma_frequency_eV": 3.59, "highest_plasma_frequency_eV": 4.77, "resistivity_times_mean_free_path_along_best_axis_1e-16_ohm_m2": 14.2, "resistivity_times_mean_free_path_along_worst_axis_1e-16_ohm_m2": 18.1}, "ground_state": {"method": "r²SCAN", "program": "dft", "energy_above_hull_meV_per_atom": 85, "magnetic_order": "none"}, "notes_on_the_results": {"notes": ["The plasma frequency is 3.59 eV in the ab plane and 4.77 along c, with a root mean square of 4.02. On their own k-mesh, these sums have 0.40 states per eV and atom at the Fermi level.", "The resistivity times λ is 18.1 × 10⁻¹⁶ Ω m² in the ab plane and 14.2 along c, with a harmonic mean of 16.6."]}, "run_times": {"this_property": ["r²SCAN single point with band energies, 10 runs (20 atoms, 160 k-points): from 18 s (bands at 36 k-points) to 93 s (bands at 320 k-points) on 16 vCPUs (Intel Xeon), summing to 9.6 min.", "BoltzTraP2, band interpolation and Boltzmann transport, 5 runs (20 atoms): from 3 s (7 bands, 36 irreducible k-points) to 16 s (9 bands, 1,152 irreducible k-points) on 4 vCPUs (AMD EPYC), summing to 36 s.", "Together these used 2.6 vCPU-hours."]}}